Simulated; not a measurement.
{"formula": "CeMgTcN3", "space_group": "P2_1/m", "property": "effective masses", "method": {"name": "r²SCAN without spin–orbit coupling or phonons, as the bare bands' conductivity masses, averaged over each edge's carriers at 300 K", "program": "The DFT code and BoltzTraP2 26.3.1", "known_error": "We have no test on f bands, whose masses depend strongly on the functional."}, "notes": ["A carrier's mass is the harmonic mean over directions.", "The distance to the next band is the least at one k-point, among the states within 0.1 eV of the edge.", "Coordinates of k are in the reciprocal axes of the conventional cell."], "caution": "Some of these results are doubtful; see the notes after them.", "values": {"electron_mass_mₑ": 2.0, "electron_masses_by_direction_mₑ": {"at 18° from [10−1]": 1.3, "along b": 2.2, "at 4° from [101]": 3.5}, "electron_density_of_states_mass_mₑ": 2.8, "effective_density_of_conduction_states_at_300_K_per_cm3": 1.1e+20, "conduction_bottom_at": "near k = (0.4, 0, −0.23)", "distance_to_the_next_conduction_band_eV": 0.05, "hole_mass_mₑ": 2.2, "hole_masses_by_direction_mₑ": {"along b": 1.0, "at 19° from c": 4.0, "at 19° from the normal to the bc plane": 6.2}, "hole_density_of_states_mass_mₑ": 8.4, "effective_density_of_valence_states_at_300_K_per_cm3": 6.1e+20, "valence_top_at": "near k = (0.02, 0.13, 0.01)", "distance_to_the_next_valence_band_eV": 0.04}, "structure": {"cell": {"a": 5.699, "b": 3.162, "c": 8.422, "beta": 106.98}, "sites": [["Ce", "2e", 0.0304, 0.25, 0.2153], ["Mg", "2e", 0.6415, 0.25, 0.4191], ["Tc", "2e", 0.5039, 0.25, 0.876], ["N", "2e", 0.1852, 0.25, 0.6743], ["N", "2e", 0.2546, 0.25, 0.0081], ["N", "2e", 0.6553, 0.25, 0.6723]], "relaxed_in": "r²SCAN", "starting_structure": "a calculated one from the Alexandria database"}, "ground_state": {"method": "r²SCAN", "program": "dft", "energy_above_hull_meV_per_atom": 73, "magnetic_order": "none"}, "notes_on_the_results": {"notes": ["HSE06 puts the valence top near k = (0, 0.46, 0), so the holes' masses may differ from these.", "The gap of these bands, 0.44 eV, is well under HSE06's with spin–orbit coupling, 0.91, so their edges may be other states than the real ones, or have other shapes.", "The conduction band may be cerium's 4f, which r²SCAN misplaces.", "The remaining notes are on the crystal's structure and ground state.", "In r²SCAN, a gap as narrow as this crystal's is often half the real one, or less."]}, "run_times": {"this_property": ["r²SCAN single point with band energies, 5 runs (12 atoms, 150 k-points): from 5 s (bands at 104 k-points) to 17 s (bands at 258 k-points) on 16 vCPUs (Intel Xeon), summing to 54 s.", "r²SCAN single point with band energies (12 atoms, 150 k-points, bands at 1 k-point): 15 s on 4 vCPUs (Intel Xeon).", "BoltzTraP2, band interpolation and Boltzmann transport (12 atoms, 8 bands, 615 irreducible k-points): 9 s on 4 vCPUs (AMD EPYC).", "Together these used 16 vCPU-minutes."]}}